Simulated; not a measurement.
{"formula": "Li2SrMnCl8", "space_group": "P-1", "property": "altermagnetism and spin splitting", "method": {"name": "r²SCAN+U+rVV10 (U = 1.7 eV on Mn)", "program": "dft", "known_error": "Its classing of a given order agreed with a second analysis for all 137 antiferromagnets in our tests, so it is as sure as the calculated order and structure."}, "notes": ["These values belong to the calculated collinear order, which may well not be the real one, and another order would have others.", "The remaining notes are on the crystal's structure and ground state.", "In our tests on five chlorides and bromides, the gap in r²SCAN with a U was up to 1.5 eV too narrow.", "r²SCAN+U+rVV10 can choose the wrong magnetic order, or give one to a crystal that really has none."], "caution": "The crystal's structure or ground state is in some doubt; see the notes after the results.", "values": {"is_altermagnet": false, "largest_spin_moment_within_a_sphere_μB": 3.16}, "structure": {"cell": {"a": 6.094, "b": 6.335, "c": 8.074, "alpha": 65.92, "beta": 89.47, "gamma": 81.3}, "sites": [["Li", "2i", 0.4771, 0.3134, 0.2004], ["Sr", "1a", 0, 0, 0], ["Mn", "1b", 0, 0, 0.5], ["Cl", "2i", 0.0747, 0.2746, 0.2165], ["Cl", "2i", 0.154, 0.2029, 0.6342], ["Cl", "2i", 0.3343, 0.7787, 0.5149], ["Cl", "2i", 0.4332, 0.7234, 0.0707]], "relaxed_in": "r²SCAN+U+rVV10 (U = 1.7 eV on Mn)", "starting_structure": "a calculated one from the Alexandria database"}, "ground_state": {"method": "r²SCAN+U+rVV10", "program": "dft", "energy_above_hull_meV_per_atom": 76, "magnetic_order": "antiferromagnetic", "kind_of_order_is_decided_in_this_method": false}, "notes_on_the_results": {"notes": ["In the calculated order, spins are parallel out to 6.34 Å, and opposed in all of the Mn–Mn pairs at 7.97 Å and in all at 8.07 Å. The real crystal's pattern can be another.", "It isn't an altermagnet, since a translation takes one spin's atoms to the other's, which makes the two spins' bands the same at every k-point. None of the orders that were searched is one.", "The remaining notes are on the crystal's structure and ground state.", "The magnetic order is undecided, since the lowest states are too close to rank with confidence.", "The gap depends on the order: in r²SCAN+U+rVV10 and on the same k-points, another state, with a net moment of 3.0 μB per formula unit, has a gap that is 0.20 eV narrower."]}}